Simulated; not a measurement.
{"formula": "BaGeSi3O9", "space_group": "P-6c2", "property": "point defect", "of": {"defect": "Al on Si's site"}, "method": {"name": "r²SCAN supercell at one k-point, searched from several starting structures in PBEsol, relaxed in VASP, given its energies by single points in our DFT code, corrected for its size, and set against HSE06's band edges", "program": "VASP 6.6.1 for the supercells' structures, with our DFT code for their energies, our DFT code for the band edges and the permittivity, and pydefect 0.10.1 for the correction", "known_error": "Twenty-four acceptors' levels were 0.26 eV from measured ones on average, and mostly too deep, and localised holes were up to 0.8 eV too deep; formation energies were 0.5 eV off for Schottky and Frenkel pairs, nearly all in halides, and a like calculation of neutral oxygen vacancies was 0.8 eV off. All those tests but the oxygen vacancies' had VASP's energies for the supercells, and not our DFT code's. The cells weren't relaxed again in our DFT code, which would usually change the energies only slightly. A capture's relaxation and emission peak are more sensitive to that."}, "notes": ["Charges from +1 to −1 were calculated, in a supercell of 84 atoms whose images lie 9.6 Å apart. There, at one mean-value k-point, away from Γ, VASP relaxed ten defect structures with PBEsol, and then, with r²SCAN, the best at each charge that the defect held. A relaxation stops, often at its first step in the second functional, once it is predicted to gain under 4 meV more in the first or 8 meV in the second, and that gain is counted. One that runs out of steps may have up to 50 meV left. The size correction (after Kumagai and Oba) uses a static permittivity of 7.6 to 8.5 by axis.", "The remaining notes are on the crystal's structure and ground state.", "The gap in r²SCAN is typically 20 to 30% too narrow, by our tests."], "caution": "Some of these results are doubtful; see the notes after them.", "structure": {"cell": {"a": 6.599, "c": 9.572}, "sites": [["Ba", "2a", 0, 0, 0], ["Ge", "2c", "1/3", "2/3", 0], ["Si", "6k", 0.4529, 0.039, 0.25], ["O", "6k", 0.4075, 0.2635, 0.25], ["O", "12l", 0.1013, 0.4281, 0.1097]], "relaxed_in": "r²SCAN", "starting_structure": "a calculated one from the Materials Cloud three-dimensional crystals database, as copied in the data set Massive Atomic Diversity"}, "values": {"host_band_gap_eV": 6.0, "stable_charges": [0, -1], "further_charges_may_be_stable": true, "transition_levels": [{"charges": "0/-1", "above_valence_band_eV": 1.92, "below_conduction_band_eV": 4.08, "kind": "hole localised at the defect"}], "formation_energy_with_fermi_level_at_valence_band_top_eV": {"+1": 2.71, "0": 1.77, "-1": 3.68}, "formation_energy_with_fermi_level_in_mid_gap_eV": 0.68, "growth_for_these_energies": {"favours_the_defect": "most", "chemical_potentials_from_elements_at_0_K_eV": {"Al": -6.81, "Si": -6.87}, "in_equilibrium_with": ["O₂ gas at 1000 K and 1 bar", "solid BaGe₄O₉ from the Materials Project", "solid BaAl₂Si₂O₈ from the Materials Project"]}, "unpaired_electrons": {"0": 1, "-1": 0}, "capture_of_a_carrier": {"charge_before": 0, "captures": "electron", "zero_phonon_line_eV": 4.08, "relaxation_energy_eV": 1.35, "mean_phonon_energy_meV": 71, "huang_rhys_factor": null, "classical_barrier_to_nonradiative_capture_eV": 1.37, "emission_peak_if_radiative_eV": 2.73, "emission_width_at_300_K_eV": 0.78}}, "ground_state": {"method": "r²SCAN", "program": "our DFT code", "energy_above_hull_meV_per_atom": 0, "magnetic_order": "none"}, "notes_on_the_results": {"notes": ["Aligned by the mean electrostatic potential, HSE06's valence-band top lies 0.86 eV below r²SCAN's, and its conduction-band bottom 0.33 eV above r²SCAN's, whose gap is 4.80 eV with the supercell's settings. Unless it is said below, a deep level stays put while those edges move, so its depth changes by that edge's shift.", "The formation energies and levels are from single points in our DFT code with r²SCAN, at the same k-point, on the structures that VASP relaxed: the perfect cell's and the defect's at charges of +1, 0 and −1, and also as the trapped hole distorts it. The elements' energies are our DFT code's too, as the chemical potentials are. The structures, the spins, the orbitals that decide which states count and the relaxation that follows a capture are VASP's. So are r²SCAN's own gap and band edges above, and the energy by which the perfect crystal traps a carrier, which therefore compares only roughly with the energies here.", "At the level (0/−1) the hole is localised on a single O (one with 1 Al, 1 Ba and 1 Ge neighbours). Its energy is taken from the orbital that it empties, in the distorted cell with that orbital filled, since r²SCAN would spread it out, and moves with the valence-band top from r²SCAN to HSE06. It isn't known whether the defect can turn positive, since no starting structure put a second hole into the first one's distortion.", "At a charge of −1, it has 4 O at 1.71 to 1.77 Å, where Si had 4 O at 1.61 to 1.65 Å. At a charge of 0 the defect has the localised hole. 78% of its orbital is on one O, with 6% on another O nearby. The first O's bond to Al, of 1.71 Å, lengthens by 0.07 Å, its bond to Ge, of 1.80 Å, lengthens by 0.10 Å, and its bond to Ba, of 2.66 Å, lengthens by 0.21 Å. The O moves 0.19 Å relative to those neighbours. Farther out, three O at 2.62 to 3.46 Å move most, by 0.24 to 0.29 Å.", "At a charge of 0 the defect can capture an electron from the conduction-band bottom, which frees 4.08 eV. The atoms then move, by 6.8 amu^½ Å in mass-weighted distance, and give 1.35 eV to phonons, so the emission peaks at 2.73 eV. Of that relaxation, 0.44 eV is the correction for the cell's size, mostly for the ions' polarisation beyond it. The motion and its forces are only those within the cell. By the forces that set off that motion, the phonons' mean energy is 71 meV, and so the Huang–Rhys factor is 19. That makes the band 0.73 eV wide at half its height in the cold, and 0.78 eV at 300 K. The two states' parabolas cross 1.4 eV up, which is the classical barrier to capture without light. Any error in HSE06's gap passes into these energies. Stiff modes rule the phonons' mean energy, and far softer ones the atoms' motion, so that Huang–Rhys factor can't be trusted. The electron is taken from its band's edge, though by this method it first traps itself in this crystal, by perhaps 0.18 eV, which would lower the zero-phonon line by as much. In our tests in GaN, this method's emission peaks were 0.15 to 0.9 eV too low.", "By this method a hole also traps itself in the perfect crystal, by 0.69 eV, so no more than the rest of its depth binds it to the defect.", "O₂ is taken as no richer than at 1000 K and 1 bar, and all else is at 0 K. With the Fermi level less than 2.32 eV below the conduction-band bottom its energy is below zero, so it would form until it had pushed the Fermi level back.", "Only the nearest neighbours are listed, so longer bonds may be left out. HSE06 often makes so wide a gap too narrow, by a few tenths of an eV or, in the widest, by over 2 eV, so levels may lie further from one edge or both than is given, and one just inside the true gap may be missed. The edges' error also passes into the formation energies of charged states, and of those with a shallow or localised carrier."]}, "run_times": {"this_property": ["Our DFT code, r²SCAN single point, 6 runs: from 13 s (28 atoms, 48 k-points) to 2.1 min (84 atoms, 1 k-point, spin-polarised) on 4 vCPUs, summing to 5.8 min.", "Our DFT code, HSE06 single point with band energies (28 atoms, 18 k-points, bands at 1 k-point): 77 s on 16 vCPUs (AMD EPYC).", "Our DFT code, r²SCAN single point with band energies, 2 runs (28 atoms, 75 k-points): 19 s (bands at 4 k-points) and 40 s (bands at 13 k-points) on 4 vCPUs.", "Our DFT code, r²SCAN DFPT Γ-point phonons, permittivity and Born charges with their ground state (28 atoms, 48 k-points, further k-points of its own for the field's response): 85 s on 16 vCPUs (AMD EPYC).", "pydefect, finite-size charge corrections, 18 runs: 2 to 6 s each on 4 vCPUs (AMD EPYC), summing to 52 s.", "Its runs, timed or not, include those on the perfect crystal, and any on an element, but not those behind its hull of competing phases."]}}